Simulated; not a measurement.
{"formula": "Pd2Cu5Ag2", "space_group": "C2/m", "property": "Bader charges", "method": {"name": "r²SCAN, with Bader's analysis of the density", "program": "our DFT code", "known_error": "In our tests on over 100 crystals, our DFT code's and VASP's mean charges of an element differed by 0.01 e in the median, and by about 0.3 e at most, in perchlorates, where our DFT code's match a calculation with all the electrons."}, "notes": ["A Bader charge is not an oxidation state: in a salt it's usually smaller, and in an alloy it also counts how the atoms share the space.", "Our own script averages the atoms' charges, and gives any maximum of the density on a bond between two like atoms of a non-metal or metalloid to those atoms.", "Electrons between the atoms, as in an electride, count as an atom's unless the density has a maximum there."], "structure": {"cell": {"a": 11.205, "b": 3.86, "c": 5.942, "beta": 108.6}, "sites": [["Pd", "4i", 0.4373, 0, 0.681], ["Cu", "2a", 0, 0, 0], ["Cu", "4i", 0.218, 0, 0.3154], ["Cu", "4i", 0.3344, 0, 0.0062], ["Ag", "4i", 0.1191, 0, 0.6741]], "relaxed_in": "r²SCAN", "starting_structure": "a calculated one from the Alexandria database"}, "values": {"mean_charges_e": {"Pd": -0.31, "Cu": 0.14, "Ag": -0.04}, "mean_basin_volumes_Å3": {"Pd": 16.2, "Cu": 11.7, "Ag": 15.4}}, "ground_state": {"method": "r²SCAN", "program": "our DFT code", "energy_above_hull_meV_per_atom": 64, "magnetic_order": "none"}, "run_times": {"this_property": ["Our DFT code, r²SCAN single point with Bader charges (9 atoms, 784 k-points): 32 s on 16 vCPUs (Intel Xeon)."]}}